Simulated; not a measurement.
{"formula": "RbSr2Nb3O10", "space_group": "P4/mmm", "property": "electronic permittivity and Born charges", "method": {"name": "HSE06 perturbation theory, with the ions held, on the structure from r²SCAN", "program": "dft", "known_error": "In our tests of HSE06 on 19 crystals without moments, the electronic permittivity was typically 2% from the measured one, and at worst 35% too low."}, "notes": ["The indices and the reflectance, at normal incidence, hold well below the gap and above the vibrations, and the polarisability is by Clausius and Mossotti's relation. A single permittivity is a mean over directions, and the single index and the reflectance follow from the mean electronic permittivity. The principal indices are listed lowest first, and the birefringence is their spread.", "Tensors have x along a and y in the plane of a and b, and a Born tensor is that of the atom at its site's listed position, with a row for each direction of the field. An element's sites are numbered in the structure's order.", "The structure's stability wasn't tested in HSE06.", "The remaining notes are on the crystal's structure and ground state.", "The gap in r²SCAN is typically 20 to 30% too narrow, by our tests."], "structure": {"cell": {"a": 3.933, "c": 15.24}, "sites": [["Rb", "1a", 0, 0, 0], ["Sr", "2g", 0, 0, 0.3543], ["Nb", "1d", 0.5, 0.5, 0.5], ["Nb", "2h", 0.5, 0.5, 0.2135], ["O", "2e", 0, 0.5, 0.5], ["O", "2h", 0.5, 0.5, 0.098], ["O", "2h", 0.5, 0.5, 0.372], ["O", "4i", 0, 0.5, 0.2407]], "relaxed_in": "r²SCAN", "starting_structure": "a measured one from the Crystallography Open Database"}, "values": {"electronic_permittivity": 3.93, "refractive_index": 1.98, "principal_refractive_indices": [1.9, 2.024, 2.024], "birefringence": 0.124, "reflectance_below_the_gap": 0.109, "electronic_polarisability_Å3_per_formula_unit": 27.8, "electronic_permittivity_tensor": [[4.1, 0, 0], [0, 4.1, 0], [0, 0, 3.61]], "born_charges_e": [{"site": "Rb", "mean": 1.45, "tensor": [[1.24, 0, 0], [0, 1.24, 0], [0, 0, 1.86]]}, {"site": "Sr", "mean": 2.39, "tensor": [[2.52, 0, 0], [0, 2.52, 0], [0, 0, 2.14]]}, {"site": "Nb1", "mean": 7.35, "tensor": [[8.2, 0, 0], [0, 8.2, 0], [0, 0, 5.64]]}, {"site": "Nb2", "mean": 6.44, "tensor": [[7.07, 0, 0], [0, 7.07, 0], [0, 0, 5.2]]}, {"site": "O1", "mean": -3.06, "tensor": [[-6.26, 0, 0], [0, -1.74, 0], [0, 0, -1.17]]}, {"site": "O2", "mean": -1.88, "tensor": [[-1.07, 0, 0], [0, -1.07, 0], [0, 0, -3.5]]}, {"site": "O3", "mean": -2.54, "tensor": [[-1.95, 0, 0], [0, -1.95, 0], [0, 0, -3.72]]}, {"site": "O4", "mean": -2.88, "tensor": [[-5.5, 0, 0], [0, -1.78, 0], [0, 0, -1.35]]}]}, "ground_state": {"method": "r²SCAN", "program": "dft", "energy_above_hull_meV_per_atom": 0, "magnetic_order": "none"}, "run_times": {"this_property": ["HSE06 single point (16 atoms, 32 k-points): 9 s on 16 vCPUs (AMD EPYC).", "HSE06 DFPT permittivity and Born charges with their ground state (16 atoms, 32 k-points, further k-points of its own for the field's response): 69 s on 16 vCPUs (AMD EPYC).", "Together these used 21 vCPU-minutes."]}}